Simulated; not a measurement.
{"formula": "CrGe", "space_group": "P2_13", "property": "orbital make-up of the electronic states", "method": {"name": "r²SCAN, with Löwdin's projections of the states", "program": "our DFT code", "known_error": "In our tests on 61 crystals, our DFT code and VASP agreed within 0.05 eV on a centre and 1 point on a share nine times in ten, but another choice of orbitals often changes a share by 10 to 60% of itself, and typically moves a centre by 0.1 eV, or by 0.3 for an early metal's d and 0.7 for a metal's p."}, "notes": ["Our DFT code projects the states on free atoms' orbitals, made orthogonal by Löwdin's method, and our own script averages over energy, so counts and shares are approximate.", "A shell's centre is the mean energy of the middle 80% of its filled states, over all its element's atoms, and its marks are the means around their 10% and 90% points. Its count includes its share of the bonds, so a formally empty shell has one too.", "Energies are from the Fermi level, and states are counted down to −17 eV. A shell may have gaps between its marks, so its centre is a mean and needn't be a level. Weight in a distant band can pull a mark far out, and the centre too.", "Densities of states are of both spins, and are converged to about 5%, except beside narrow peaks and in dips. Those at the Fermi level are averaged over about 0.1 eV, so beside a steep edge they take in its tail.", "The rest of the states lies in shells that aren't named, such as most elements' outer s, or in no orbital, as between the atoms. Most metals' empty p shells aren't projected on, so their neighbours' counts and shares take in part of that weight.", "The remaining notes are on the crystal's structure and ground state.", "r²SCAN puts the magnetic metals Cr, Fe and Co too low in energy beside many of their compounds, so one that has been made can seem unstable, most of all where that element is among its competing phases.", "A non-collinear magnetic order, of which none was calculated, may be lower.", "r²SCAN can give a metal moments that are too large, or that the real one lacks, and can choose the wrong order.", "r²SCAN's large moments on Cr made several metals' volumes over 5% too large in our tests."], "caution": "The crystal's structure or ground state is in some doubt; see the notes after the results.", "values": {"filled_shells": {"Cr 3d": {"electrons_per_atom": 5.1, "centre_eV": -2.25, "lower_mark_eV": -5.0, "upper_mark_eV": -0.8}, "Ge 4s": {"electrons_per_atom": 1.4, "centre_eV": -8.99, "lower_mark_eV": -11.6, "upper_mark_eV": -3.2}, "Ge 4p": {"electrons_per_atom": 2.8, "centre_eV": -3.91, "lower_mark_eV": -8.2, "upper_mark_eV": -1.2}}, "states_at_the_fermi_level_per_eV_per_atom": 0.36, "mean_states_per_eV_per_atom_in_ranges_from_the_fermi_level": {"−1.5 to 0 eV": 0.64, "−0.3 to 0 eV": 0.24, "0 to 0.3 eV": 0.78, "0 to 1.5 eV": 0.69}, "shares_at_the_fermi_level_percent": {"Cr 3d": 71, "Ge 4p": 20, "Ge 4s": 6, "the rest": 3}, "states_at_the_fermi_level_per_eV_per_atom_of_its_element": {"Cr 3d": 0.51, "Ge 4s": 0.04, "Ge 4p": 0.14}}, "structure": {"cell": {"a": 4.895}, "sites": [["Cr", "4a", 0.1128, 0.1128, 0.1128], ["Ge", "4a", 0.404, 0.404, 0.404]], "relaxed_in": "r²SCAN", "starting_structure": "a calculated one from the Materials Project"}, "ground_state": {"method": "r²SCAN", "program": "our DFT code", "energy_above_hull_meV_per_atom": 69, "magnetic_order": "antiferromagnetic"}, "notes_on_the_results": {"notes": ["Within 1.5 eV of the Fermi level the density of states, per eV and atom and averaged over about 0.1 eV, is highest (0.99) at −1.15 eV. Within 1.5 eV of the Fermi level it is lowest (0.22) at −0.15 eV.", "The remaining notes are on the crystal's structure and ground state.", "In its magnetic order, a distortion strains the crystal by up to 0.4% and shifts atoms by up to 0.07 Å, which is averaged out in the structure that is given."]}, "run_times": {"this_property": ["Our DFT code, r²SCAN single point with density of states (8 atoms, 7×7×7 k-mesh, 14×14×14 k-mesh for the density of states, spin-polarised): 2.2 min on 16 vCPUs (AMD EPYC)."]}}